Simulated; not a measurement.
{"formula": "Ga4SnSe7", "space_group": "Pc", "property": "the band gap in LAK, TASK, mTASK or HLE17, semilocal stand-ins for a hybrid", "method": {"name": "a meta-GGA made for gaps, starting from the crystal as relaxed in r²SCAN+rVV10", "program": "VASP 6.6.1", "settings": {"functional": "LAK"}, "run_in": "LAK", "in_general": "Each meta-GGA is self-consistent on the ground state's structure and magnetic order, without spin–orbit coupling. Against measured gaps, our mean signed errors for s–p semiconductors and for insulators over 4.5 eV were: TASK +0.1 and −0.5 eV, mTASK +0.4 and +0.5, LAK −0.2 and −2.4, HLE17 −0.3 and −1.7, and r²SCAN −0.6 and −2.5. All were low for oxides with empty d shells, and TASK averaged −0.7 in oxides and fluorides. VASP gives the levels, and our own scripts find the band edges. Any check in GPAW calls Libxc through a wrapper of our own for LAK and HLE17, and makes some of its PAW files afresh."}, "values": {"band_gap_in_LAK_in_eV": 2.41, "excess_of_the_least_direct_gap_over_the_band_gap_in_LAK_in_eV": 0.15}, "structure": {"cell": {"a": 7.592, "b": 6.676, "c": 13.044, "beta": 106.78}, "sites": [["Ga", "2a", 0, 0.0614, 0], ["Ga", "2a", 0.2489, 0.4238, 0.5076], ["Ga", "2a", 0.3726, 0.2476, 0.2429], ["Ga", "2a", 0.5031, 0.073, 0.0028], ["Sn", "2a", 0.847, 0.3685, 0.1936], ["Se", "2a", 0.0909, 0.0583, 0.194], ["Se", "2a", 0.2115, 0.2444, 0.9232], ["Se", "2a", 0.3727, 0.413, 0.695], ["Se", "2a", 0.487, 0.2683, 0.4393], ["Se", "2a", 0.6096, 0.0537, 0.1965], ["Se", "2a", 0.7293, 0.2676, 0.9535], ["Se", "2a", 0.9539, 0.2745, 0.4344]], "relaxed_in": "r²SCAN+rVV10", "starting_structure": "a measured one from the Crystallography Open Database"}, "notes_on_the_results": {"notes": ["Band gap in LAK, by VASP, on the structure that r²SCAN+rVV10 gave: 2.41 eV, indirect, from the zone-boundary point k = (0.5, 0, 0) to Γ. The least direct gap is 2.57 eV, at Γ. Here k is in the reciprocal axes of the conventional cell.", "Band gap in r²SCAN+rVV10 itself, by our DFT code in the ground state: 2.14 eV, indirect, from the zone-boundary point k = (0.5, 0, 0) to Γ."]}, "run_times": {"this_calculation": ["VASP, LAK ground state and band-edge search (24 atoms, 18 k-points): 35 min on 16 vCPUs (AMD EPYC)."]}}